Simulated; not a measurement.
{"series": "X–H + H₂O → X–OH + H₂ (X is the site's own atom), at the dangling bond that H106 leaves in a stack of SiO₂ on relaxed Si₀.₇₅Ge₀.₂₅(001), and in stacks of the same bonding, by the channel's share of Ge", "what_changes": "the channel's share of Ge", "about": "These values are gathered from the members' own records, and the series may have further members that aren't given here. A pair of members is compared in the methods that have both. The methods disagree on it if two put it in opposite orders, each by more than any stated margin, and it's otherwise too close to tell if one is within that margin. Signs are counted likewise. A percentage is null where the mean size is within the margin. Agreement between methods doesn't show that they're right.", "quantities": [{"quantity": "the barrier from the start, in eV", "methods_and_checks": [{"for": ["50%: a dangling bond on Ge, backed by two Si and one Ge, with Si₀.₅Ge₀.₅"], "about": "Plane-wave PAW DFT, with waves that fade out about a cutoff of 510 eV and end at 561, the one k-point (¼, ¼, ¼) and 0.01 eV of Gaussian smearing. A learned potential proposed each route, and r²SCAN and HSE06 each relaxed its ends and its elastic band, unless a member's note says otherwise. The other hybrids are single points on HSE06's path, and the other functionals on r²SCAN's. Each member has its own lowest route, so the partner atoms can differ, as well as what the series changes. A route has a start and an end. Each is this route's own local minimum, with the reactants or the products side by side, and their lowest form can lie well under it. Against 10 measured activation energies of H₂'s reaction with dangling bonds and of the H's loss, with zero-point terms, HSE06 was 0.35 eV off on average (16% of their size). That missed our marks, but beat predicting no change between like cases. The others' mean misses were: HISS 0.36 eV (17%), r²SCAN 0.39 eV (18%). At the Si and Ge of a channel, its barriers counted from H₂ in the gas were on average 0.33 eV too low (21%), and its energies to free an H atom 0.48 eV too high (18%). Some of the measured barriers count from H₂ dissolved in the oxide, which could move that first error by 0.1 eV (6%) either way. Those are all in Si, SiGe, SiC or SiO₂, and no other material's, passivant's or step's energy was checked."}, {"for": ["75%: a dangling bond on Ge, backed by two Si and one Ge, with Si₀.₂₅Ge₀.₇₅"], "about": "Plane-wave PAW DFT, with waves that fade out about a cutoff of 510 eV and end at 561, the one k-point (¼, ¼, ¼) and 0.01 eV of Gaussian smearing. A learned potential proposed each route, and r²SCAN and HSE06 each relaxed its ends and its elastic band, unless a member's note says otherwise. The other hybrids are single points on HSE06's path, and the other functionals on r²SCAN's. Each member has its own lowest route, so the partner atoms can differ, as well as what the series changes. A route has a start and an end. Each is this route's own local minimum, with the reactants or the products side by side, and their lowest form can lie well under it. Against 10 measured activation energies of H₂'s reaction with dangling bonds and of the H's loss, with zero-point terms, HSE06 was 0.35 eV off on average (16% of their size). That missed our marks, but beat predicting no change between like cases. The others' mean misses were: HISS 0.36 eV (17%), r²SCAN 0.39 eV (18%). At the Si and Ge of a channel, its barriers counted from H₂ in the gas were on average 0.33 eV too low (21%), and its energies to free an H atom 0.48 eV too high (18%). Some of the measured barriers count from H₂ dissolved in the oxide, which could move that first error by 0.1 eV (6%) either way. Those are all in Si, SiGe, SiC or SiO₂, and no other material's, passivant's or step's energy was checked. On SiO₂ on relaxed Si₀.₂₅Ge₀.₇₅(001): The alloy's order has two planes of pure Ge and two of half Ge in turn, which a trend with depth will follow."}], "members": [{"member": "50%: a dangling bond on Ge, backed by two Si and one Ge, with Si₀.₅Ge₀.₅", "HSE06": 2.19, "HISS": 2.4, "r²SCAN": 2.2, "r²SCAN+rVV10": 2.18, "RPBE": 2.14}, {"member": "75%: a dangling bond on Ge, backed by two Si and one Ge, with Si₀.₂₅Ge₀.₇₅", "note": "In r²SCAN the program warned that an end may lie above its minimum, which would make the barrier from it too low. In r²SCAN another route's start, with the reactants placed otherwise, lies 0.12 eV under this one's, so the barrier from there is that much higher. In r²SCAN another route's end, with the products placed otherwise, lies 0.76 eV under this one's, so the barrier from there is that much higher.", "HSE06": 1.85, "HISS": 2.12, "r²SCAN": 1.81, "r²SCAN+rVV10": 1.78, "RPBE": 1.58}], "agreement": {"margin": 0.05, "all methods": {"on_each_member's_sign": {"agree": 2, "disagree": 0}, "on_each_pair's_order": {"agree": 1, "disagree": 0}}, "HISS against HSE06": {"on_each_member's_sign": {"agree": 2, "disagree": 0}, "on_each_pair's_order": {"agree": 1, "disagree": 0}, "mean_difference": 0.24, "mean_absolute_difference_as_percent_of_the_mean_size": 11.9, "mean_absolute_difference_in_changes_between_members_as_percent_of_their_mean_size": 17.6}, "r²SCAN against HSE06": {"on_each_member's_sign": {"agree": 2, "disagree": 0}, "on_each_pair's_order": {"agree": 1, "disagree": 0}, "mean_difference": -0.015, "mean_absolute_difference_as_percent_of_the_mean_size": 1.2, "mean_absolute_difference_in_changes_between_members_as_percent_of_their_mean_size": 14.7}, "r²SCAN+rVV10 against HSE06": {"on_each_member's_sign": {"agree": 2, "disagree": 0}, "on_each_pair's_order": {"agree": 1, "disagree": 0}, "mean_difference": -0.04, "mean_absolute_difference_as_percent_of_the_mean_size": 2.0, "mean_absolute_difference_in_changes_between_members_as_percent_of_their_mean_size": 17.6}, "RPBE against HSE06": {"on_each_member's_sign": {"agree": 2, "disagree": 0}, "on_each_pair's_order": {"agree": 1, "disagree": 0}, "mean_difference": -0.16, "mean_absolute_difference_as_percent_of_the_mean_size": 7.9, "mean_absolute_difference_in_changes_between_members_as_percent_of_their_mean_size": 64.7}}}, {"quantity": "the reverse barrier, in eV", "methods_and_checks": [{"for": ["50%: a dangling bond on Ge, backed by two Si and one Ge, with Si₀.₅Ge₀.₅"], "about": "Plane-wave PAW DFT, with waves that fade out about a cutoff of 510 eV and end at 561, the one k-point (¼, ¼, ¼) and 0.01 eV of Gaussian smearing. A learned potential proposed each route, and r²SCAN and HSE06 each relaxed its ends and its elastic band, unless a member's note says otherwise. The other hybrids are single points on HSE06's path, and the other functionals on r²SCAN's. Each member has its own lowest route, so the partner atoms can differ, as well as what the series changes. A route has a start and an end. Each is this route's own local minimum, with the reactants or the products side by side, and their lowest form can lie well under it. Against 10 measured activation energies of H₂'s reaction with dangling bonds and of the H's loss, with zero-point terms, HSE06 was 0.35 eV off on average (16% of their size). That missed our marks, but beat predicting no change between like cases. The others' mean misses were: HISS 0.36 eV (17%), r²SCAN 0.39 eV (18%). At the Si and Ge of a channel, its barriers counted from H₂ in the gas were on average 0.33 eV too low (21%), and its energies to free an H atom 0.48 eV too high (18%). Some of the measured barriers count from H₂ dissolved in the oxide, which could move that first error by 0.1 eV (6%) either way. Those are all in Si, SiGe, SiC or SiO₂, and no other material's, passivant's or step's energy was checked."}, {"for": ["75%: a dangling bond on Ge, backed by two Si and one Ge, with Si₀.₂₅Ge₀.₇₅"], "about": "Plane-wave PAW DFT, with waves that fade out about a cutoff of 510 eV and end at 561, the one k-point (¼, ¼, ¼) and 0.01 eV of Gaussian smearing. A learned potential proposed each route, and r²SCAN and HSE06 each relaxed its ends and its elastic band, unless a member's note says otherwise. The other hybrids are single points on HSE06's path, and the other functionals on r²SCAN's. Each member has its own lowest route, so the partner atoms can differ, as well as what the series changes. A route has a start and an end. Each is this route's own local minimum, with the reactants or the products side by side, and their lowest form can lie well under it. Against 10 measured activation energies of H₂'s reaction with dangling bonds and of the H's loss, with zero-point terms, HSE06 was 0.35 eV off on average (16% of their size). That missed our marks, but beat predicting no change between like cases. The others' mean misses were: HISS 0.36 eV (17%), r²SCAN 0.39 eV (18%). At the Si and Ge of a channel, its barriers counted from H₂ in the gas were on average 0.33 eV too low (21%), and its energies to free an H atom 0.48 eV too high (18%). Some of the measured barriers count from H₂ dissolved in the oxide, which could move that first error by 0.1 eV (6%) either way. Those are all in Si, SiGe, SiC or SiO₂, and no other material's, passivant's or step's energy was checked. On SiO₂ on relaxed Si₀.₂₅Ge₀.₇₅(001): The alloy's order has two planes of pure Ge and two of half Ge in turn, which a trend with depth will follow."}], "members": [{"member": "50%: a dangling bond on Ge, backed by two Si and one Ge, with Si₀.₅Ge₀.₅", "HSE06": 0.88, "HISS": 1.02, "r²SCAN": 0.89, "r²SCAN+rVV10": 0.87, "RPBE": 0.84}, {"member": "75%: a dangling bond on Ge, backed by two Si and one Ge, with Si₀.₂₅Ge₀.₇₅", "note": "In r²SCAN the program warned that an end may lie above its minimum, which would make the barrier from it too low. In r²SCAN another route's start, with the reactants placed otherwise, lies 0.12 eV under this one's, so the barrier from there is that much higher. In r²SCAN another route's end, with the products placed otherwise, lies 0.76 eV under this one's, so the barrier from there is that much higher.", "HSE06": 0.95, "HISS": 1.17, "r²SCAN": 0.97, "r²SCAN+rVV10": 0.95, "RPBE": 0.74}], "agreement": {"margin": 0.05, "all methods": {"on_each_member's_sign": {"agree": 2, "disagree": 0}, "on_each_pair's_order": {"agree": 0, "disagree": 1}}, "HISS against HSE06": {"on_each_member's_sign": {"agree": 2, "disagree": 0}, "on_each_pair's_order": {"agree": 1, "disagree": 0}, "mean_difference": 0.18, "mean_absolute_difference_as_percent_of_the_mean_size": 19.7, "mean_absolute_difference_in_changes_between_members_as_percent_of_their_mean_size": 114.3}, "r²SCAN against HSE06": {"on_each_member's_sign": {"agree": 2, "disagree": 0}, "on_each_pair's_order": {"agree": 1, "disagree": 0}, "mean_difference": 0.015, "mean_absolute_difference_as_percent_of_the_mean_size": 1.6, "mean_absolute_difference_in_changes_between_members_as_percent_of_their_mean_size": 14.3}, "r²SCAN+rVV10 against HSE06": {"on_each_member's_sign": {"agree": 2, "disagree": 0}, "on_each_pair's_order": {"agree": 1, "disagree": 0}, "mean_difference": -0.005, "mean_absolute_difference_as_percent_of_the_mean_size": 0.5, "mean_absolute_difference_in_changes_between_members_as_percent_of_their_mean_size": 14.3}, "RPBE against HSE06": {"on_each_member's_sign": {"agree": 2, "disagree": 0}, "on_each_pair's_order": {"agree": 0, "disagree": 1}, "mean_difference": -0.125, "mean_absolute_difference_as_percent_of_the_mean_size": 13.7, "mean_absolute_difference_in_changes_between_members_as_percent_of_their_mean_size": 242.9}}}, {"quantity": "the reaction energy, in eV", "methods_and_checks": [{"for": ["50%: a dangling bond on Ge, backed by two Si and one Ge, with Si₀.₅Ge₀.₅"], "about": "Plane-wave PAW DFT, with waves that fade out about a cutoff of 510 eV and end at 561, the one k-point (¼, ¼, ¼) and 0.01 eV of Gaussian smearing. A learned potential proposed each route, and r²SCAN and HSE06 each relaxed its ends and its elastic band, unless a member's note says otherwise. The other hybrids are single points on HSE06's path, and the other functionals on r²SCAN's. Each member has its own lowest route, so the partner atoms can differ, as well as what the series changes. A route has a start and an end. Each is this route's own local minimum, with the reactants or the products side by side, and their lowest form can lie well under it. Against 10 measured activation energies of H₂'s reaction with dangling bonds and of the H's loss, with zero-point terms, HSE06 was 0.35 eV off on average (16% of their size). That missed our marks, but beat predicting no change between like cases. The others' mean misses were: HISS 0.36 eV (17%), r²SCAN 0.39 eV (18%). At the Si and Ge of a channel, its barriers counted from H₂ in the gas were on average 0.33 eV too low (21%), and its energies to free an H atom 0.48 eV too high (18%). Some of the measured barriers count from H₂ dissolved in the oxide, which could move that first error by 0.1 eV (6%) either way. Those are all in Si, SiGe, SiC or SiO₂, and no other material's, passivant's or step's energy was checked."}, {"for": ["75%: a dangling bond on Ge, backed by two Si and one Ge, with Si₀.₂₅Ge₀.₇₅"], "about": "Plane-wave PAW DFT, with waves that fade out about a cutoff of 510 eV and end at 561, the one k-point (¼, ¼, ¼) and 0.01 eV of Gaussian smearing. A learned potential proposed each route, and r²SCAN and HSE06 each relaxed its ends and its elastic band, unless a member's note says otherwise. The other hybrids are single points on HSE06's path, and the other functionals on r²SCAN's. Each member has its own lowest route, so the partner atoms can differ, as well as what the series changes. A route has a start and an end. Each is this route's own local minimum, with the reactants or the products side by side, and their lowest form can lie well under it. Against 10 measured activation energies of H₂'s reaction with dangling bonds and of the H's loss, with zero-point terms, HSE06 was 0.35 eV off on average (16% of their size). That missed our marks, but beat predicting no change between like cases. The others' mean misses were: HISS 0.36 eV (17%), r²SCAN 0.39 eV (18%). At the Si and Ge of a channel, its barriers counted from H₂ in the gas were on average 0.33 eV too low (21%), and its energies to free an H atom 0.48 eV too high (18%). Some of the measured barriers count from H₂ dissolved in the oxide, which could move that first error by 0.1 eV (6%) either way. Those are all in Si, SiGe, SiC or SiO₂, and no other material's, passivant's or step's energy was checked. On SiO₂ on relaxed Si₀.₂₅Ge₀.₇₅(001): The alloy's order has two planes of pure Ge and two of half Ge in turn, which a trend with depth will follow."}], "members": [{"member": "50%: a dangling bond on Ge, backed by two Si and one Ge, with Si₀.₅Ge₀.₅", "HSE06": 1.31, "HISS": 1.38, "r²SCAN": 1.31, "r²SCAN+rVV10": 1.31, "RPBE": 1.3}, {"member": "75%: a dangling bond on Ge, backed by two Si and one Ge, with Si₀.₂₅Ge₀.₇₅", "note": "In r²SCAN the program warned that an end may lie above its minimum, which would make the barrier from it too low. In r²SCAN another route's start, with the reactants placed otherwise, lies 0.12 eV under this one's, so the barrier from there is that much higher. In r²SCAN another route's end, with the products placed otherwise, lies 0.76 eV under this one's, so the barrier from there is that much higher.", "HSE06": 0.9, "HISS": 0.95, "r²SCAN": 0.84, "r²SCAN+rVV10": 0.83, "RPBE": 0.83}], "agreement": {"margin": 0.05, "all methods": {"on_each_member's_sign": {"agree": 2, "disagree": 0}, "on_each_pair's_order": {"agree": 1, "disagree": 0}}, "HISS against HSE06": {"on_each_member's_sign": {"agree": 2, "disagree": 0}, "on_each_pair's_order": {"agree": 1, "disagree": 0}, "mean_difference": 0.06, "mean_absolute_difference_as_percent_of_the_mean_size": 5.4, "mean_absolute_difference_in_changes_between_members_as_percent_of_their_mean_size": 4.9}, "r²SCAN against HSE06": {"on_each_member's_sign": {"agree": 2, "disagree": 0}, "on_each_pair's_order": {"agree": 1, "disagree": 0}, "mean_difference": -0.03, "mean_absolute_difference_as_percent_of_the_mean_size": 2.7, "mean_absolute_difference_in_changes_between_members_as_percent_of_their_mean_size": 14.6}, "r²SCAN+rVV10 against HSE06": {"on_each_member's_sign": {"agree": 2, "disagree": 0}, "on_each_pair's_order": {"agree": 1, "disagree": 0}, "mean_difference": -0.035, "mean_absolute_difference_as_percent_of_the_mean_size": 3.2, "mean_absolute_difference_in_changes_between_members_as_percent_of_their_mean_size": 17.1}, "RPBE against HSE06": {"on_each_member's_sign": {"agree": 2, "disagree": 0}, "on_each_pair's_order": {"agree": 1, "disagree": 0}, "mean_difference": -0.04, "mean_absolute_difference_as_percent_of_the_mean_size": 3.6, "mean_absolute_difference_in_changes_between_members_as_percent_of_their_mean_size": 14.6}}}, {"quantity": "the top's height over the separated reactants, with the site neutral, any molecule in the gas and any carrier at the band edge of the material that each member names, in eV", "methods_and_checks": [{"for": ["50%: a dangling bond on Ge, backed by two Si and one Ge, with Si₀.₅Ge₀.₅"], "about": "Plane-wave PAW DFT, with waves that fade out about a cutoff of 510 eV and end at 561, the one k-point (¼, ¼, ¼) and 0.01 eV of Gaussian smearing. A learned potential proposed each route, and r²SCAN and HSE06 each relaxed its ends and its elastic band, unless a member's note says otherwise. The other hybrids are single points on HSE06's path, and the other functionals on r²SCAN's. Each member has its own lowest route, so the partner atoms can differ, as well as what the series changes. A route has a start and an end. Each is this route's own local minimum, with the reactants or the products side by side, and their lowest form can lie well under it. Against 10 measured activation energies of H₂'s reaction with dangling bonds and of the H's loss, with zero-point terms, HSE06 was 0.35 eV off on average (16% of their size). That missed our marks, but beat predicting no change between like cases. The others' mean misses were: HISS 0.36 eV (17%), r²SCAN 0.39 eV (18%). At the Si and Ge of a channel, its barriers counted from H₂ in the gas were on average 0.33 eV too low (21%), and its energies to free an H atom 0.48 eV too high (18%). Some of the measured barriers count from H₂ dissolved in the oxide, which could move that first error by 0.1 eV (6%) either way. Those are all in Si, SiGe, SiC or SiO₂, and no other material's, passivant's or step's energy was checked."}, {"for": ["75%: a dangling bond on Ge, backed by two Si and one Ge, with Si₀.₂₅Ge₀.₇₅"], "about": "Plane-wave PAW DFT, with waves that fade out about a cutoff of 510 eV and end at 561, the one k-point (¼, ¼, ¼) and 0.01 eV of Gaussian smearing. A learned potential proposed each route, and r²SCAN and HSE06 each relaxed its ends and its elastic band, unless a member's note says otherwise. The other hybrids are single points on HSE06's path, and the other functionals on r²SCAN's. Each member has its own lowest route, so the partner atoms can differ, as well as what the series changes. A route has a start and an end. Each is this route's own local minimum, with the reactants or the products side by side, and their lowest form can lie well under it. Against 10 measured activation energies of H₂'s reaction with dangling bonds and of the H's loss, with zero-point terms, HSE06 was 0.35 eV off on average (16% of their size). That missed our marks, but beat predicting no change between like cases. The others' mean misses were: HISS 0.36 eV (17%), r²SCAN 0.39 eV (18%). At the Si and Ge of a channel, its barriers counted from H₂ in the gas were on average 0.33 eV too low (21%), and its energies to free an H atom 0.48 eV too high (18%). Some of the measured barriers count from H₂ dissolved in the oxide, which could move that first error by 0.1 eV (6%) either way. Those are all in Si, SiGe, SiC or SiO₂, and no other material's, passivant's or step's energy was checked. On SiO₂ on relaxed Si₀.₂₅Ge₀.₇₅(001): The alloy's order has two planes of pure Ge and two of half Ge in turn, which a trend with depth will follow."}], "members": [{"member": "50%: a dangling bond on Ge, backed by two Si and one Ge, with Si₀.₅Ge₀.₅", "HSE06": 2.08, "HISS": 2.23, "r²SCAN": 1.87, "r²SCAN+rVV10": 1.66, "RPBE": 2.34}, {"member": "75%: a dangling bond on Ge, backed by two Si and one Ge, with Si₀.₂₅Ge₀.₇₅", "note": "In r²SCAN the program warned that an end may lie above its minimum, which would make the barrier from it too low. In r²SCAN another route's start, with the reactants placed otherwise, lies 0.12 eV under this one's, so the barrier from there is that much higher. In r²SCAN another route's end, with the products placed otherwise, lies 0.76 eV under this one's, so the barrier from there is that much higher.", "HSE06": 1.85, "HISS": 2.06, "r²SCAN": 1.62, "r²SCAN+rVV10": 1.39, "RPBE": 1.95}], "agreement": {"margin": 0.05, "all methods": {"on_each_member's_sign": {"agree": 2, "disagree": 0}, "on_each_pair's_order": {"agree": 1, "disagree": 0}}, "HISS against HSE06": {"on_each_member's_sign": {"agree": 2, "disagree": 0}, "on_each_pair's_order": {"agree": 1, "disagree": 0}, "mean_difference": 0.18, "mean_absolute_difference_as_percent_of_the_mean_size": 9.2, "mean_absolute_difference_in_changes_between_members_as_percent_of_their_mean_size": 26.1}, "r²SCAN against HSE06": {"on_each_member's_sign": {"agree": 2, "disagree": 0}, "on_each_pair's_order": {"agree": 1, "disagree": 0}, "mean_difference": -0.22, "mean_absolute_difference_as_percent_of_the_mean_size": 11.2, "mean_absolute_difference_in_changes_between_members_as_percent_of_their_mean_size": 8.7}, "r²SCAN+rVV10 against HSE06": {"on_each_member's_sign": {"agree": 2, "disagree": 0}, "on_each_pair's_order": {"agree": 1, "disagree": 0}, "mean_difference": -0.44, "mean_absolute_difference_as_percent_of_the_mean_size": 22.4, "mean_absolute_difference_in_changes_between_members_as_percent_of_their_mean_size": 17.4}, "RPBE against HSE06": {"on_each_member's_sign": {"agree": 2, "disagree": 0}, "on_each_pair's_order": {"agree": 1, "disagree": 0}, "mean_difference": 0.18, "mean_absolute_difference_as_percent_of_the_mean_size": 9.2, "mean_absolute_difference_in_changes_between_members_as_percent_of_their_mean_size": 69.6}}}]}